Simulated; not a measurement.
{"material": "amorphous Co₇₉Fe₁₁Y₁₀", "nominal_atomic_percent": {"Co": 79.0, "Fe": 11.0, "Y": 10.0}, "how_its_cells_were_made": "The learned potential PET-OMat-S 1.0 cooled 4 melts of about 100 atoms (starting temperature 1600 to 1800 K) at 13 to 14 K/ps, with its pressure corrected to DFT's, to 45% of their starting temperature, and then to 300 K in a few ps. VASP, in r²SCAN at one k-point, with collinear spin from a ferromagnetic start, then relaxed each glass's atoms and volume at 0 K. So fast a quench leaves more disorder than a real glass has, and the composition may really crystallise or unmix.", "cell": "Number 1 of 4. One cell's values scatter about the glass's.", "atoms_in_the_cell": {"Co": 78, "Fe": 11, "Y": 10}, "structure": {"method": "A learned potential's quench, relaxed in r²SCAN by VASP.", "cubic_cell_side_angstrom": 10.849, "positions_angstrom": {"Co": [[10.06, 8.61, 1.39], [0.33, 6.34, 0.75], [1.37, 6.69, 4.58], [4.17, 6.05, 1.83], [5.85, 5.42, 3.4], [5.9, 2.97, 10.83], [3.46, 3.27, 10.27], [1.8, 10.61, 5.75], [2.92, 1.99, 5.37], [1.19, 3.68, 9.76], [2.24, 7.69, 8.3], [1.99, 2.68, 1.15], [7.24, 10.34, 4.61], [10.47, 1.24, 8.96], [10.7, 4.25, 1.79], [3.05, 6.95, 10.38], [4.46, 1.61, 9.05], [0.3, 3.95, 7.69], [4.27, 3.74, 4.25], [4.96, 2.48, 6.71], [6.76, 4.21, 7.19], [10.59, 2.4, 0.13], [2.26, 5.06, 0.46], [3.68, 6.13, 4.13], [8.09, 6.51, 4.39], [2.87, 3.09, 7.74], [8.29, 2.16, 10.14], [0.84, 6.07, 6.86], [4.73, 5.29, 10.48], [5.01, 3.95, 8.64], [7.72, 8.16, 6.09], [7.68, 7.33, 2.03], [9.83, 2.24, 6.36], [5.84, 0.37, 2.91], [3.45, 9.17, 6.8], [6.26, 6.12, 5.71], [2.26, 4.41, 5.68], [0.45, 9.06, 4.12], [7.81, 9.95, 2.29], [8.89, 8.65, 3.82], [3.8, 1.69, 3.01], [9.75, 4.44, 9.97], [7.01, 1.22, 1.2], [4.23, 1.27, 0.71], [10.16, 10.51, 2.85], [10.23, 6.69, 2.95], [6.65, 2.21, 8.49], [9.59, 7.38, 10.11], [10.63, 8.03, 8.09], [6.87, 3.94, 4.9], [10.1, 9.78, 9.62], [8.17, 4.78, 2.92], [0.98, 8.27, 10.21], [4.49, 4.79, 6.38], [8.92, 5.72, 0.86], [8.19, 8.61, 8.37], [1.24, 10.13, 8.26], [7.28, 4.5, 9.71], [3.8, 10.26, 2.32], [4.1, 10.76, 4.8], [10.06, 7.4, 5.45], [3.16, 6.79, 6.28], [3.29, 0.63, 7.35], [6.12, 3.02, 2.6], [2.84, 8.7, 4.6], [4.12, 3.75, 1.69], [8.83, 3.17, 8.15], [5.27, 7.62, 0.47], [0.42, 1.48, 4.73], [5.76, 9.78, 1.06], [1.86, 2.94, 3.51], [7.53, 1.98, 6.39], [6.36, 9.06, 9.62], [0.63, 6.02, 9.26], [8.42, 3.27, 1.23], [1.91, 0.15, 3.48], [6.2, 0.46, 10.08], [2.03, 1.51, 9.43]], "Fe": [[6.5, 5.08, 1.19], [7.3, 6.85, 10.3], [8.22, 0.2, 8.91], [1.91, 5.11, 2.84], [10.84, 1.92, 2.39], [2.8, 5.29, 8.49], [9.25, 0.49, 0.73], [1.2, 8.41, 6.32], [5.7, 1.73, 4.73], [1.09, 1.64, 7.07], [8.13, 9.15, 0.12]], "Y": [[8.43, 1.76, 3.7], [5.97, 10.44, 7.06], [5.56, 8.29, 3.83], [10.35, 4.4, 4.71], [1.22, 10.8, 0.71], [8.8, 5.95, 7.57], [2.21, 7.96, 2.05], [5.3, 6.98, 8.15], [3.66, 9.75, 9.78], [9.73, 10.32, 6.35]]}}, "density": {"method": "The volume that VASP's r²SCAN gave after the learned potential's quench.", "known_error": "Against 31 measured amorphous metals it was 3% high on average, and its root-mean-square error in a change was 9%.", "g_per_cm3": 7.93}}